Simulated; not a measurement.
{"formula": "RbAg2Cd2Cl7", "space_group": "I4/mmm", "property": "orbital make-up of the electronic states", "method": {"name": "r²SCAN+rVV10, with Löwdin's projections of the states", "program": "our DFT code", "known_error": "In our tests on 61 crystals, our DFT code and VASP agreed within 0.05 eV on a centre and 1 point on a share nine times in ten, but another choice of orbitals often changes a share by 10 to 60% of itself, and typically moves a centre by 0.1 eV, or by 0.3 for an early metal's d and 0.7 for a metal's p."}, "notes": ["Our DFT code projects the states on free atoms' orbitals, made orthogonal by Löwdin's method, and our own script averages over energy, so counts and shares are approximate.", "A shell's centre is the mean energy of the middle 80% of its filled states, over all its element's atoms, and its marks are the means around their 10% and 90% points. Its count includes its share of the bonds, so a formally empty shell has one too.", "In our tests against measurement (in arXiv:1505.05245 and arXiv:2007.11150), r²SCAN put the d states of Zn and Cd 1.6 to 3.2 eV too high.", "Energies are from the valence-band top, and states are counted down to −12 eV, or −17 for Rb 4p, Cd 4d and Cl 3p. A shell may have gaps between its marks, so its centre is a mean and needn't be a level. Weight in a distant band can pull a mark far out, and the centre too.", "The shares of the highest filled and the lowest empty state are means over any states that are degenerate with them. Those within 0.3 eV can differ, since a flatter band nearby can outweigh that state.", "These states are calculated without spin–orbit coupling, which would split Rb 4p.", "The remaining notes are on the crystal's structure and ground state.", "r²SCAN+rVV10 puts Cu's and Ag's filled d levels too high, so such a compound's gap is typically 1 to 2 eV too narrow, and can close."], "caution": "Some of these results are doubtful; see the notes after them.", "structure": {"cell": {"a": 5.345, "c": 21.041}, "sites": [["Rb", "2a", 0, 0, 0], ["Ag", "4d", 0, 0.5, 0.25], ["Cd", "4e", 0, 0, 0.3793], ["Cl", "2b", 0, 0, 0.5], ["Cl", "4e", 0, 0, 0.2572], ["Cl", "8g", 0, 0.5, 0.1177]], "relaxed_in": "r²SCAN+rVV10", "starting_structure": "a calculated one from the Alexandria database"}, "values": {"filled_shells": {"Rb 4p": {"electrons_per_atom": 6.0, "centre_eV": -10.31, "lower_mark_eV": -10.4, "upper_mark_eV": -10.3}, "Ag 4d": {"electrons_per_atom": 9.9, "centre_eV": -2.32, "lower_mark_eV": -4.2, "upper_mark_eV": -0.9}, "Cd 4d": {"electrons_per_atom": 10.0, "centre_eV": -8.34, "lower_mark_eV": -8.7, "upper_mark_eV": -7.8}, "Cl 3p": {"electrons_per_atom": 5.7, "centre_eV": -3.21, "lower_mark_eV": -5.1, "upper_mark_eV": -1.6}}, "shares_within_0.3_eV_of_the_valence_band_top_percent": {"Ag 4d": 54, "Cl 3p": 45, "the rest": 1}, "shares_within_0.3_eV_of_the_conduction_band_bottom_percent": {"Cl 3p": 11, "the rest": 88}, "shares_of_the_highest_filled_state_percent": {"Ag 4d": 53, "Cl 3p": 46, "the rest": 1}, "shares_of_the_lowest_empty_state_percent": {"Cl 3p": 8, "the rest": 91}}, "ground_state": {"method": "r²SCAN+rVV10", "program": "our DFT code", "energy_above_hull_meV_per_atom": 33, "magnetic_order": "none"}, "notes_on_the_results": {"notes": ["The highest energy at which Rb 4p holds most of the states is −10.28 eV, and the next band begins 1.50 eV above that.", "The rest of the states lies in shells that aren't named, such as most elements' outer s, or in no orbital, as between the atoms. At the conduction-band bottom it is so large that the named shells are a poor description. Most metals' empty p shells aren't projected on, so their neighbours' counts and shares take in part of that weight."]}, "run_times": {"this_property": ["Our DFT code, r²SCAN+rVV10 single point with density of states (12 atoms, 5×5×5 k-mesh, 11×11×11 k-mesh for the density of states): 21 s on 16 vCPUs (Intel Xeon)."]}}